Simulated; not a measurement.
{"formula": "CuBS2", "space_group": "I-42d", "property": "refractive index and optical absorption", "method": {"name": "r²SCAN by independent particles, moved to HSE06's gap, without excitons, local fields, phonons or spin–orbit coupling", "program": "dft", "known_error": "In our tests on 54 crystals with direct gaps over 1.2 eV, it missed the refractive index measured below the gap by 3% on average, while Abbe numbers were about a quarter too high, and absorption near the edge was often only half the measured."}, "notes": ["The onsets share the error of HSE06's gap. In our tests on 80 compounds of Cu or Ag, HSE06 missed the measured gap by 0.35 eV on average, and was usually too narrow.", "The remaining notes are on the crystal's structure and ground state.", "r²SCAN puts Cu's and Ag's filled d levels too high, so such a compound's gap is typically 0.6 to 1.1 eV too narrow, and can close."], "values": {"refractive_index_at_long_wavelengths": 2.68, "electronic_permittivity": 7.17, "refractive_index_at_589_nm": 2.82, "refractive_index_at_589_nm_by_polarisation": {"across c": 2.83, "along c": 2.8}, "birefringence_at_long_wavelengths": 0.035, "birefringence_at_589_nm": 0.038, "abbe_number": 15, "onset_of_direct_absorption_at_1_per_μm_eV": 3.33, "onset_above_band_gap_eV": 0.57, "onset_of_direct_absorption_at_10_per_μm_eV": 3.94, "direct_absorption_at_589_nm_per_μm": 0, "efficiency_of_an_ideal_solar_cell_0.5_μm_thick_by_direct_absorption_percent": 1.7}, "structure": {"cell": {"a": 4.988, "c": 9.041}, "sites": [["Cu", "4a", 0, 0, 0], ["B", "4b", 0, 0, 0.5], ["S", "8d", 0.303, 0.25, 0.125]], "relaxed_in": "r²SCAN", "starting_structure": "a calculated one from the Materials Project"}, "measured": ["The measured optical gap is 3.61 eV, at an unstated temperature, by diffuse reflectance, on a powder, taken here to be of the form with space group I-42d (Kajiki et al., Materials Letters, 2006).", "A measured optical gap includes the effect of vibrations, which usually narrow it, by as much as 1 eV in the widest gaps. The exciton's binding lowers it too, and only some calculations include that. It can lie above a calculated one where the gap is indirect or forbidden, or where it is read from a Tauc plot, which depends on the kind of transition that is assumed."], "ground_state": {"method": "r²SCAN", "program": "dft", "energy_above_hull_meV_per_atom": 0, "magnetic_order": "none"}, "notes_on_the_results": {"notes": ["Every transition is moved up by 0.81 eV, which makes the least direct gap 2.76 eV, as in HSE06. That is also its band gap.", "The transition across r²SCAN's least direct gap, at Γ, is forbidden or nearly so: its Kane energy 2|p|²/m is under 0.01 eV. The first transition at that point whose mean Kane energy is 1 eV or more lies 1.53 eV higher.", "Direct absorption that is under 1 per μm, but can still matter in a thick piece, begins at the least direct gap of 2.76 eV.", "Some polarisation reaches 1 per μm at 3.29 eV, and at 3.53 eV all of them do, a spread of 0.24 eV. By axis, it is first reached at 3.29 eV across c and 3.53 eV along c.", "Up to 10 eV, the mean ε₂, smoothed, has peaks of 11 at 5.2 eV, 11 at 5.7 eV and 11 at 9.3 eV.", "Sunlight (AM1.5G) offers 3.4 mA/cm² above the band gap of 2.76 eV, of which a film 500 nm thick on a mirror, with no reflection at its front, absorbs 0.8. With only the radiative loss of a perfect absorber with that gap, a film's efficiency would be 1.7%."]}, "run_times": {"this_property": ["HSE06 single point with band energies (8 atoms, 75 k-points, bands at 2 k-points): 13 s on 16 vCPUs (AMD EPYC).", "r²SCAN single point with independent-particle optics, 2 runs (8 atoms, 147 k-points): 5 s (1 k-point for the optics, 13 empty bands) and 30 s (25 empty bands) on 4 vCPUs (AMD EPYC).", "Together these used 5.8 vCPU-minutes."]}}